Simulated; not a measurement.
{"formula": "NaZn(SO4)F", "space_group": "C2/c", "property": "band gap under pressure", "method": {"name": "r²SCAN, from cells of slightly less and more volume with the shape and atoms relaxed, at 0 K", "program": "dft", "known_error": "In our tests of r²SCAN on nine mostly stiff crystals without moments, the gap's dE/d ln V was on average 1.0 eV from the measured one and its dE/dP 7 meV per GPa, though a soft crystal's error per GPa can be many times that."}, "notes": ["The remaining notes are on the crystal's structure and ground state.", "The gap in r²SCAN is typically 20 to 30% too narrow, by our tests."], "caution": "Some of these results are doubtful; see the notes after them.", "values": {"gap_slope_with_pressure_meV_per_GPa": null, "gap_slope_with_log_volume_eV": null, "least_direct_gap_slope_with_log_volume_eV": -5.93, "hydrostatic_bulk_modulus_GPa": 68.9}, "structure": {"cell": {"a": 6.638, "b": 8.617, "c": 7.083, "beta": 114.08}, "sites": [["Na", "4e", 0, 0.3356, 0.25], ["Zn", "4a", 0, 0, 0], ["S", "4e", 0, 0.6799, 0.25], ["O", "8f", 0.1067, 0.2216, 0.6446], ["O", "8f", 0.1654, 0.4218, 0.9054], ["F", "4e", 0, 0.0852, 0.25]], "relaxed_in": "r²SCAN", "starting_structure": "a calculated one from the Materials Project"}, "ground_state": {"method": "r²SCAN", "program": "dft", "energy_above_hull_meV_per_atom": 0, "band_gap_eV": 5.32, "magnetic_order": "none"}, "notes_on_the_results": {"notes": ["With 2% less and more volume (steps of 0.02 in ln V), and the shape and atoms relaxed, the pressure changes by +1.45 and −1.31 GPa, which is a bulk modulus of 68.9 GPa. Each 1% of volume changes a by 0.45%, b by 0.17% and c by 0.40%, and the angles too.", "The r²SCAN gap changes by +90 meV when squeezed and by −103 meV when stretched. Those make no single slope, as the top of the valence bands moves to another k-point when stretched. The squeezed side alone gives a dE/d ln V of −4.52 eV and the stretched side −5.13, and neither counts as a result.", "The least direct gap changes by +117 meV when squeezed and by −120 meV when stretched, so its dE/d ln V is −5.93 eV and its dE/dP is 86.1 meV per GPa."]}, "run_times": {"this_property": ["r²SCAN relaxation in a fixed cell, 9 runs (16 atoms, 245 k-points): from 12 s (1 step) to 37 s (5 steps) on 16 vCPUs (AMD EPYC), summing to 3.0 min.", "r²SCAN single point with band energies, 3 runs (16 atoms, 48 k-points, bands at 52 k-points): 13 to 18 s each on 4 vCPUs (AMD EPYC), summing to 45 s.", "Together these used 51 vCPU-minutes."]}}